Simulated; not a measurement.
{"formula": "BiGa2RuO8", "space_group": "Cmmm", "property": "phonon spectrum", "method": {"name": "harmonic phonons by finite displacements in r²SCAN", "program": "The DFT code for the forces and phonopy 4.13 for the interpolation, with our own scripts for the force constants and sums", "known_error": "In our tests of r²SCAN on magnetic insulators, mostly with a U, the highest optical frequency at Γ, without any longitudinal shift, was typically 1% from the measured one and at worst 35% (17 crystals), and the entropy, which lacks the spins' part, up to 22% too low (4)."}, "notes": ["The force constants are from frozen waves at 6 distinct wavevectors, on a superlattice that is at least 9 Å across.", "The LO–TO splitting is from Born charges and ε∞ found by perturbation theory with PBEsol+U, on the crystal as relaxed in PBEsol+U, with a U of 3.5 eV on Ru, so the longitudinal modes and the highest frequency are less sure than the rest.", "On a superlattice under 10 Å across the displacements may be off by 5% or more, since it has few of the long waves on which they rest.", "The sums over the modes are given whether or not the crystal survives to each temperature, and leave out anharmonicity, thermal expansion and the spins' part.", "An instability between the calculated wavevectors could be missed, as could a weak one to a uniform strain.", "The Debye temperature is that of a Debye spectrum with the same mean frequency, and can lie far from the usual one, which rests on the sound waves.", "The dispersion's lines are in the reciprocal axes of the conventional cell, and run from Γ up to the wave that doubles the primitive cell. A point with * is interpolated, which is least sure for the lowest branches, and can make a real mode imaginary. At ζ = 0 the longitudinal modes have their shift for that direction. On a superlattice under 10 Å across, a low mode with * can be off by half or more, as one was in our test of HfVGe.", "Wavevectors q are in the reciprocal axes of the conventional cell.", "The vibrations are calculated without spin–orbit coupling, which can shift them with such heavy atoms.", "The remaining notes are on the crystal's structure and ground state.", "The magnetic orders were compared without spin–orbit coupling, which is strong on Ru, and can change which is lowest.", "r²SCAN can choose the wrong magnetic order, or give one to a crystal that really has none."], "caution": "The crystal's structure or ground state is in some doubt; see the notes after the results.", "values": {"has_imaginary_modes": false, "highest_frequency_cm-1": 770, "optical_frequencies_at_gamma_cm-1": [108, 125, 141, 146, 149, 190, 215, 235, 263, 280, 282, 284, 288, 310, 343, 356, 392, 418, 421, 477, 477, 487, 496, 512, 541, 556, 573, 575, 576, 655, 669, 713, 766], "frequencies_at_zone_boundary_cm-1": {"q = (0, 0, 1/2)": [60, 72, 96, 116, 151, 171, 190, 193, 193, 194, 195, 219, 249, 271, 272, 275, 334, 349, 355, 413, 437, 439, 476, 484, 485, 524, 544, 554, 554, 555, 588, 588, 645, 650, 738, 757], "q = (1, 0, 0)": [61, 68, 101, 130, 136, 139, 188, 195, 205, 210, 226, 234, 265, 270, 278, 282, 298, 359, 370, 387, 392, 440, 447, 466, 482, 485, 511, 532, 534, 553, 607, 668, 683, 691, 698, 761], "q = (1, 0, 1/2)": [66, 82, 110, 134, 172, 176, 192, 196, 203, 208, 227, 255, 260, 267, 270, 274, 284, 336, 358, 359, 437, 451, 458, 471, 473, 486, 489, 521, 542, 552, 621, 655, 666, 690, 707, 754], "q = (1/2, 1/2, 0)": [87, 101, 131, 132, 148, 148, 176, 190, 196, 215, 220, 244, 256, 278, 285, 291, 304, 328, 390, 398, 403, 421, 463, 486, 493, 500, 504, 526, 548, 586, 586, 631, 666, 708, 714, 768], "q = (1/2, 1/2, 1/2)": [95, 133, 134, 137, 171, 176, 178, 183, 190, 231, 231, 233, 247, 253, 272, 277, 310, 316, 370, 375, 434, 459, 467, 472, 479, 483, 521, 526, 544, 590, 594, 614, 662, 697, 733, 745]}, "dispersion_cm-1": {"(ζ, 0, 0)": {"ζ = 0": [0, 0, 0, 108, 125, 141, 149, 164, 215, 235, 263, 273, 280, 282, 284, 288, 310, 356, 363, 392, 418, 421, 477, 487, 496, 512, 516, 541, 573, 575, 576, 653, 655, 669, 713, 766], "ζ = 1/2*": [59, 76, 116, 132, 136, 149, 167, 177, 220, 223, 234, 252, 264, 289, 290, 291, 296, 357, 374, 399, 401, 429, 453, 476, 491, 496, 526, 542, 556, 560, 592, 658, 677, 679, 701, 760], "ζ = 1": [61, 68, 101, 130, 136, 139, 188, 195, 205, 210, 226, 234, 265, 270, 278, 282, 298, 359, 370, 387, 392, 440, 447, 466, 482, 485, 511, 532, 534, 553, 607, 668, 683, 691, 698, 761]}, "(0, ζ, 0)": {"ζ = 0": [0, 0, 0, 119, 125, 141, 146, 149, 190, 215, 254, 263, 280, 284, 288, 310, 311, 343, 392, 394, 418, 421, 477, 477, 487, 496, 513, 541, 556, 573, 575, 576, 669, 713, 732, 766], "ζ = 1/2*": [51, 80, 103, 137, 146, 146, 184, 185, 191, 207, 210, 256, 257, 260, 277, 290, 304, 348, 380, 392, 407, 431, 456, 471, 487, 497, 505, 523, 539, 555, 606, 632, 665, 716, 720, 769], "ζ = 1": [61, 68, 101, 130, 136, 139, 188, 195, 205, 210, 226, 234, 265, 270, 278, 282, 298, 359, 370, 387, 392, 440, 447, 466, 482, 485, 511, 532, 534, 553, 607, 668, 683, 691, 698, 761]}, "(0, 0, ζ)": {"ζ = 0": [0, 0, 0, 108, 125, 143, 146, 149, 190, 215, 235, 263, 280, 282, 284, 308, 310, 343, 356, 392, 418, 477, 477, 484, 496, 512, 541, 544, 556, 573, 575, 582, 655, 670, 713, 766], "ζ = 1/4*": [42, 43, 98, 111, 122, 145, 152, 164, 204, 206, 243, 243, 246, 276, 277, 294, 335, 339, 355, 407, 416, 463, 483, 484, 484, 521, 540, 547, 555, 572, 580, 581, 650, 659, 726, 763], "ζ = 1/2": [60, 72, 96, 116, 151, 171, 190, 193, 193, 194, 195, 219, 249, 271, 272, 275, 334, 349, 355, 413, 437, 439, 476, 484, 485, 524, 544, 554, 554, 555, 588, 588, 645, 650, 738, 757]}}, "density_of_states": {"bin_width_cm-1": 40, "percent_of_modes": [0, 2, 5, 8, 8, 8, 10, 6, 4, 4, 4, 7, 8, 8, 3, 4, 4, 4, 3, 1]}, "mean_frequency_cm-1": 374, "mean_frequency_by_element_cm-1": {"Bi": 151, "Ga": 212, "Ru": 284, "O": 453}, "debye_temperature_of_the_mean_frequency_K": 717, "widest_gap_cm-1": 0, "zero_point_energy_meV_per_atom": 69.5, "vibrational_free_energy_meV_per_atom": {"50 K": 69, "100 K": 68, "200 K": 60, "298 K": 45, "600 K": -36, "1000 K": -199}, "vibrational_entropy_J_per_K_mol_atoms": {"50 K": 0.9, "100 K": 4.0, "200 K": 11.3, "298 K": 18.0, "600 K": 32.8, "1000 K": 44.9}, "isochoric_heat_capacity_J_per_K_mol_atoms": {"50 K": 2.3, "100 K": 7.0, "200 K": 14.5, "298 K": 18.7, "600 K": 23.0, "1000 K": 24.2}, "isochoric_specific_heat_at_298_K_J_per_g_K": 0.389, "mean_on_site_force_constant_N_per_m": {"Bi": 421, "Ga": 218, "Ru": 619, "O": 222}, "rms_displacement_along_one_axis_at_298_K_Å": {"Bi": 0.059, "Ga": 0.065, "Ru": 0.05, "O": 0.075}, "rms_displacement_along_one_axis_at_0_K_Å": {"Bi": 0.027, "Ga": 0.037, "Ru": 0.028, "O": 0.054}, "rms_displacement_by_axis_at_298_K_Å": {"Bi": {"a": 0.054, "b": 0.071, "c": 0.049}, "Ga": {"a": 0.073, "b": 0.061, "c": 0.061}, "Ru": {"a": 0.054, "b": 0.052, "c": 0.045}, "O": {"a": 0.078, "b": 0.08, "c": 0.066}}}, "structure": {"cell": {"a": 6.454, "b": 6.513, "c": 6.286}, "sites": [["Bi", "2a", 0, 0, 0], ["Ga", "4l", 0, 0.5, 0.2533], ["Ru", "2d", 0, 0, 0.5], ["O", "4g", 0.3192, 0, 0], ["O", "4h", 0.2939, 0, 0.5], ["O", "8n", 0, 0.2005, 0.2694]], "relaxed_in": "r²SCAN", "starting_structure": "a calculated one from the Alexandria database"}, "ground_state": {"method": "r²SCAN", "program": "dft", "energy_above_hull_meV_per_atom": 61, "magnetic_order": "antiferromagnetic"}, "notes_on_the_results": {"notes": ["The optical frequencies at Γ are without the shift of the longitudinal modes, which takes none above the highest.", "The zone's boundary is listed only where a wave doubles the cell. The softest mode there has 83% of its kinetic energy on Bi and 12% on Ga, and moves the atoms mostly along b. Bi moves furthest.", "The spectrum has no gap wider than 6 cm⁻¹.", "The forces are those of its calculated antiferromagnetic order at 0 K.", "The remaining notes are on the crystal's structure and ground state.", "Without a U, the gap in r²SCAN of a compound with moments on an open d shell can be several times too narrow."]}, "run_times": {"this_property": ["r²SCAN single point, 55 runs (spin-polarised): from 20 s (24 atoms, 256 k-points) to 6.5 min (48 atoms, 128 k-points) on 16 vCPUs, summing to 1.8 h.", "PBEsol+U single point, 5 runs (24 atoms, spin-polarised): from 16 s (16 k-points, light settings) to 65 s (128 k-points) on 4 vCPUs (Intel Xeon), summing to 2.5 min.", "PBEsol+U search for the lowest filling of the orbitals, 2 runs (24 atoms, 16 k-points, spin-polarised, light settings): 33 s to 3.1 min each on 4 vCPUs (Intel Xeon).", "PBEsol+U relaxation (24 atoms, 75 k-points, spin-polarised, 5 steps): 9 s on 16 vCPUs (AMD EPYC).", "PBEsol+U single point with band energies, 2 runs (24 atoms, 128 k-points, spin-polarised): 13 s (bands at 16 k-points) and 19 s (bands at 96 k-points) on 16 vCPUs.", "PBEsol+U DFPT permittivity and Born charges with their ground state (24 atoms, 128 k-points, further k-points of its own for the field's response, spin-polarised): 94 s on 16 vCPUs (AMD EPYC).", "phonopy, phonon spectrum and thermal properties from given force constants (12 atoms): 5 s on 4 vCPUs (Intel Xeon).", "phonopy, phonon density of states from given force constants (12 atoms): 3 s on 4 vCPUs (Intel Xeon).", "phonopy, phonon dispersion from given force constants (12 atoms): 2 s on 4 vCPUs (Intel Xeon).", "Together these used 29 vCPU-hours."]}}